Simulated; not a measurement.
{"formula": "SrPdAs2", "space_group": "Cmcm", "property": "electric field gradients and quadrupole couplings", "method": {"name": "r²SCAN", "program": "dft", "known_error": "In our tests on 74 crystals, 83 quadrupole couplings of various elements lay typically 10% from the measured ones, and within 25% four times in five, though small ones can be far off."}, "notes": ["The gradients are for atoms at rest. Vzz is the tensor's principal value of largest size. A coupling is the size of eQVzz/h, for the isotope's tabulated quadrupole moment Q (Stone, IAEA, INDC(NDS)-0833, 2021). A site's number counts its element's sites in the structure's order."], "caution": "Some of these results are doubtful; see the notes after them.", "structure": {"cell": {"a": 4.508, "b": 16.925, "c": 4.641}, "sites": [["Sr", "4c", 0, 0.1059, 0.25], ["Pd", "4c", 0, 0.3168, 0.25], ["As", "4c", 0, 0.4654, 0.25], ["As", "4c", 0, 0.7473, 0.25]], "relaxed_in": "r²SCAN", "starting_structure": "a calculated one from the Alexandria database"}, "values": {"sites": {"Sr": {"Vzz_1e21_V_per_m2": 1.14, "asymmetry": 0.73, "isotope": "87Sr", "quadrupole_coupling_size_MHz": 8.4, "highest_NQR_line_MHz": 1.34}, "Pd": {"Vzz_1e21_V_per_m2": null}, "As1": {"Vzz_1e21_V_per_m2": 22.6, "asymmetry": 0.51, "Vzz_axis": "along c", "isotope": "75As", "quadrupole_coupling_size_MHz": 170, "highest_NQR_line_MHz": 88.4}, "As2": {"Vzz_1e21_V_per_m2": -13.4, "asymmetry": 0.06, "Vzz_axis": "along b", "isotope": "75As", "quadrupole_coupling_size_MHz": 101, "highest_NQR_line_MHz": 50.4}}}, "ground_state": {"method": "r²SCAN", "program": "dft", "energy_above_hull_meV_per_atom": 7, "magnetic_order": "none"}, "notes_on_the_results": {"notes": ["In 10²¹ V/m², Vzz comes out as +2.49 (asymmetry 0.65) at Pd. That isn't given as a value, since it's what is left of large parts that cancel, on which our codes have disagreed.", "By Löwdin's projections, As1's p orbital along the axis of Vzz holds 0.94 electrons, and the two across it 1.31 each on average; As2's p orbital along the axis of Vzz holds 1.32 electrons, and the two across it 1.11 each on average. These counts move charge from anions to cations, so they compare only between sites with like neighbours, and to about 0.03 electron. In our tests such counts followed large changes of a gradient, but not always those of about 10%.", "At Sr, a coarser mesh of k-points may change the gradient by up to a quarter, or by 0.04 × 10²¹ V/m² where it is small."]}, "run_times": {"this_property": ["r²SCAN single point with electric field gradients, 2 runs (8 atoms): 14 s (1,050 k-points) and 20 s (2,400 k-points) on 16 vCPUs (AMD EPYC).", "r²SCAN single point (8 atoms, 540 k-points): 32 s on 4 vCPUs (AMD EPYC).", "Together these used 11 vCPU-minutes."]}}